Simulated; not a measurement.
{"formula": "Rh4PdBe5", "space_group": "P4/mmm", "property": "plasma frequency and Fermi velocity", "method": {"name": "r²SCAN", "program": "The DFT code and BoltzTraP2 26.3.1", "known_error": "In our tests on 28 metals, its plasma frequencies missed the measured ones by 13% in the median and were mostly too high, most of all in the magnets Fe and FeSn, at 1.7 and 2.6 times the measured."}, "notes": ["BoltzTraP2 interpolated the bands from 468 irreducible k-points. The sums over the Fermi surface are at 300 K, without spin–orbit coupling. The plasma frequency is Drude's, unscreened. All electrons are taken to have one mean free path λ, which isn't calculated. Correlations that make electrons heavier are left out."], "structure": {"cell": {"a": 2.776, "c": 13.841}, "sites": [["Rh", "2g", 0, 0, 0.2015], ["Rh", "2g", 0, 0, 0.4007], ["Pd", "1a", 0, 0, 0], ["Be", "1d", 0.5, 0.5, 0.5], ["Be", "2h", 0.5, 0.5, 0.1091], ["Be", "2h", 0.5, 0.5, 0.3018]], "relaxed_in": "r²SCAN", "starting_structure": "a calculated one from the Open Quantum Materials Database"}, "values": {"plasma_frequency_eV": 7.19, "rms_fermi_velocity_1e5_m_per_s": 7.11, "resistivity_times_mean_free_path_1e-16_ohm_m2": 7.97, "lowest_plasma_frequency_eV": 6.07, "highest_plasma_frequency_eV": 7.68, "resistivity_times_mean_free_path_along_best_axis_1e-16_ohm_m2": 6.82, "resistivity_times_mean_free_path_along_worst_axis_1e-16_ohm_m2": 12.0}, "ground_state": {"method": "r²SCAN", "program": "dft", "energy_above_hull_meV_per_atom": 2, "magnetic_order": "none"}, "notes_on_the_results": {"notes": ["The plasma frequency is 7.68 eV in the ab plane and 6.07 along c, with a root mean square of 7.19. On their own k-mesh, these sums have 0.42 states per eV and atom at the Fermi level.", "The resistivity times λ is 6.82 × 10⁻¹⁶ Ω m² in the ab plane and 12.0 along c, with a harmonic mean of 7.97."]}, "run_times": {"this_property": ["r²SCAN single point with band energies (10 atoms, 392 k-points, bands at 84 k-points): 14 s on 4 vCPUs (Intel Xeon).", "r²SCAN single point with band energies, 4 runs (10 atoms, 392 k-points): from 8 s (bands at 468 k-points) to 23 s (bands at 320 k-points) on 16 vCPUs (Intel Xeon), summing to 55 s.", "BoltzTraP2, band interpolation and Boltzmann transport, 3 runs (10 atoms, 12 bands): from 17 s (200 irreducible k-points) to 32 s (468 irreducible k-points) on 4 vCPUs (AMD EPYC), summing to 75 s.", "Together these used 21 vCPU-minutes."]}}